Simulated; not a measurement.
{"formula": "Rb3NbPo4", "space_group": "I-43m", "property": "spin–orbit splittings at the band edges", "method": {"name": "r²SCAN with spin–orbit coupling", "program": "dft", "known_error": "In our tests on 11 semiconductors with no atom heavier than tellurium, r²SCAN's split-off energies were typically 5% under the measured ones (in Carrier and Wei, arXiv:cond-mat/0403409), while its gaps are usually too narrow, and its spin splittings have had only one test against measurement (Sakano et al., arXiv:1205.3005)."}, "notes": ["The bands, and so the gap, were made self-consistent with spin–orbit coupling, with no atom moved.", "Coordinates of k are in the reciprocal axes of the conventional cell.", "The remaining notes are on the crystal's structure and ground state.", "Nearly all the compounds of Po from which the hull is built are copies of like elements' compounds, so a missing competing phase is likelier than usual.", "The ground state's two gaps alone don't show whether spin–orbit coupling has inverted the bands.", "Without spin–orbit coupling, the gap in r²SCAN+rVV10 of a compound of Pb, Bi or Po can be far wider than the real one, as it is in PbTe and Bi₂Te₃.", "With spin–orbit coupling a gap in r²SCAN+rVV10 is usually too narrow, unless the bands are inverted, so it needn't be nearer the real one than the gap without."], "caution": "Some of these results are doubtful; see the notes after them.", "structure": {"cell": {"a": 8.878}, "sites": [["Rb", "6b", 0, 0.5, 0.5], ["Nb", "2a", 0, 0, 0], ["Po", "8c", 0.1769, 0.1769, 0.1769]], "relaxed_in": "r²SCAN+rVV10", "starting_structure": "a guess, made by putting other elements into another crystal's structure, with its cell estimated from like compounds, by learned potentials and a fit to DFT's volumes"}, "values": {"r²SCAN_gap_without_the_coupling_eV": 1.09, "r²SCAN_gap_with_the_coupling_eV": 0.64, "valence_top_at": "near k = (0.97, 0.03, 0.02)", "conduction_bottom_at": "near k = (0.97, 0.03, 0.02)", "valence_spin_splitting_meV": 12, "conduction_spin_splitting_meV": 5}, "ground_state": {"method": "r²SCAN+rVV10", "program": "dft", "energy_above_hull_meV_per_atom": 31, "magnetic_order": "none"}, "notes_on_the_results": {"notes": ["In so narrow a gap the coupling may have inverted the bands, which this calculation doesn't check.", "Without the coupling, the valence edge at H is a threefold level. With it, the second pair of levels there lies under 1 meV lower than the first, and the third 953 meV lower. The closest fit to one threefold level has a split-off energy of 953 meV. That doesn't count as a value, since without the coupling another level lies 930 meV lower, and the coupling here may be strong enough to mingle the two.", "Without the coupling, the conduction edge isn't a threefold level that lies clear of the other bands, so it gets no split-off energy.", "Spins at the valence edge: the band's two branches lie 12 meV apart. The edge lies 0.030 Å⁻¹ from H, where time reversal makes them meet, and 9.0 meV higher than the band there. At H the level is fourfold, or nearly, so no one linear coefficient describes it. In the directions that were tried, a step of 0.004 Å⁻¹ parts the two levels nearest the gap as an α of up to 0.20 eV Å would, which doesn't count.", "Spins at the conduction edge: the band's two branches lie 4.8 meV apart. The edge lies 0.022 Å⁻¹ from H, where time reversal makes them meet, and 3.7 meV lower than the band there. At H the level is fourfold, or nearly, so no one linear coefficient describes it. In the directions that were tried, a step of 0.004 Å⁻¹ parts the two levels nearest the gap as an α of up to 0.11 eV Å would, which doesn't count."]}, "run_times": {"this_property": ["r²SCAN single point, 2 runs (8 atoms): 10 s (3×3×3 k-mesh) and 16 s (5×5×5 k-mesh) on 4 vCPUs (Intel Xeon).", "r²SCAN single point with band energies, 2 runs (8 atoms, 3×3×3 k-mesh): 12 s (bands at 2 k-points) and 24 s (bands at 20 k-points) on 4 vCPUs (Intel Xeon).", "r²SCAN+SOC single point with band energies (8 atoms, 3×3×3 k-mesh, with a search for the band edges over many further k-points): 2.3 min on 16 vCPUs (Intel Xeon).", "Together these used 41 vCPU-minutes."]}}